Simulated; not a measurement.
{"formula": "TiGe2O6", "space_group": "C2/c", "property": "point defect", "of": {"defect": "V on Ti's site"}, "method": {"name": "r²SCAN supercell at one k-point, searched from several starting structures in PBEsol, relaxed in VASP, given its energies by single points in our DFT code, corrected for its size, and set against HSE06's band edges", "program": "VASP 6.6.1 for the supercells' structures, with our DFT code for their energies, our DFT code for the band edges and the permittivity, and pydefect 0.10.1 for the correction", "known_error": "Twenty-nine levels of Ti to Cu, nearly all in tetrahedral semiconductors, were 0.2 eV from measured ones on average, but both in gaps of over 3.5 eV were 0.8 too high; formation energies were 0.5 eV off for Schottky and Frenkel pairs, nearly all in halides, and a like calculation of neutral oxygen vacancies was 0.8 eV off. All those tests but the oxygen vacancies' had VASP's energies for the supercells, and not our DFT code's. The cells weren't relaxed again in our DFT code, which would usually change the energies only slightly. A capture's relaxation and emission peak are more sensitive to that."}, "notes": ["Charges from +1 to −3 were calculated, in a supercell of 72 atoms whose images lie 10.0 Å apart. There, at one mean-value k-point, away from Γ, VASP relaxed 27 defect structures with PBEsol, and then, with r²SCAN, the best at each charge that the defect held. A relaxation stops, often at its first step in the second functional, once it is predicted to gain under 4 meV more in the first or 8 meV in the second, and that gain is counted. One that runs out of steps may have up to 50 meV left. The size correction (after Kumagai and Oba) uses a static permittivity of 9.3 to 13.0 by axis.", "The remaining notes are on the crystal's structure and ground state.", "In a wide-gap oxide of Ti, V, Nb, Ta, Mo or W, the gap in r²SCAN is typically 0 to 15% below the measured edge of absorption, by our tests."], "caution": "Some of these results are doubtful; see the notes after them.", "structure": {"cell": {"a": 9.969, "b": 8.89, "c": 5.554, "beta": 109.84}, "sites": [["Ti", "4e", 0, 0.1019, 0.25], ["Ge", "8f", 0.2049, 0.4139, 0.2572], ["O", "8f", 0.1075, 0.0681, 0.6251], ["O", "8f", 0.1346, 0.5232, 0.4444], ["O", "8f", 0.1418, 0.23, 0.2448]], "relaxed_in": "r²SCAN", "starting_structure": "a calculated one from the Materials Project"}, "values": {"host_band_gap_eV": 5.13, "stable_charges": [1, 0, -1], "transition_levels": [{"charges": "+1/0", "above_valence_band_eV": 2.83, "below_conduction_band_eV": 2.29}, {"charges": "0/-1", "above_valence_band_eV": 3.63, "below_conduction_band_eV": 1.5}], "formation_energy_with_fermi_level_at_valence_band_top_eV": {"+1": -2.24, "0": 0.59, "-1": 4.22, "-2": 9.72}, "formation_energy_with_fermi_level_in_mid_gap_eV": 0.33, "growth_for_these_energies": {"favours_the_defect": "most", "chemical_potentials_from_elements_at_0_K_eV": {"V": -3.98, "Ti": -6.08}, "in_equilibrium_with": ["the phases into which the crystal would decompose, in its place", "solid TiO₂ from the Materials Project", "solid V₉O₁₇", "solid V₆O₁₃ from the Materials Project"]}, "unpaired_electrons": {"+1": 0, "0": 1, "-1": 2}, "capture_of_a_carrier": {"charge_before": 0, "captures": "hole", "zero_phonon_line_eV": 2.83, "relaxation_energy_eV": 1.09, "mean_phonon_energy_meV": 65, "huang_rhys_factor": null, "classical_barrier_to_nonradiative_capture_eV": null, "emission_peak_if_radiative_eV": 1.74, "emission_width_at_300_K_eV": 0.68}}, "ground_state": {"method": "r²SCAN", "program": "our DFT code", "energy_above_hull_meV_per_atom": 51, "magnetic_order": "none"}, "notes_on_the_results": {"notes": ["Aligned by the mean electrostatic potential, HSE06's valence-band top lies 0.80 eV below r²SCAN's, and its conduction-band bottom 0.53 eV above r²SCAN's, whose gap is 3.80 eV with the supercell's settings. Unless it is said below, a deep level stays put while those edges move, so its depth changes by that edge's shift.", "The formation energies and levels are from single points in our DFT code with r²SCAN, at the same k-point, on the structures that VASP relaxed: the perfect cell's and the defect's at charges of +1, 0, −1 and −2. The elements' energies are our DFT code's too, as the chemical potentials are. The structures, the spins, the orbitals that decide which states count and the relaxation that follows a capture are VASP's. So are r²SCAN's own gap and band edges above, and the energy by which the perfect crystal traps a carrier, which therefore compares only roughly with the energies here. Any other structure's energy is VASP's, plus the two codes' difference at the nearest of those charges.", "At a charge of +1, it has 6 O at 1.75 to 2.04 Å, where Ti had 6 O at 1.82 to 2.10 Å. At a charge of 0, with one unpaired electron and 86% of the atoms' spin on one V, it has 6 O at 1.75 to 2.08 Å, where Ti had 6 O at 1.82 to 2.10 Å. At a charge of −1, with two unpaired electrons and 92% of the atoms' spin on one V, it has 6 O at 1.89 to 2.12 Å, where Ti had 6 O at 1.82 to 2.10 Å.", "These energies put the crystal 51 meV per atom above its competing phases of other formulas, so it is taken as level with them, which narrows the chemical potentials' range or fixes them.", "At a charge of 0 the defect can capture a hole from the valence-band top, which frees 2.83 eV. The atoms then move, by 7.7 amu^½ Å in mass-weighted distance, and give 1.09 eV to phonons, so the emission peaks at 1.74 eV. Of that relaxation, 0.35 eV is the correction for the cell's size, mostly for the ions' polarisation beyond it. The motion and its forces are only those within the cell. By the forces that set off that motion, the phonons' mean energy is 65 meV. That makes the band 0.63 eV wide at half its height in the cold, and 0.68 eV at 300 K. The classical barrier to capture and the Huang–Rhys factor are too sensitive to the small forces that were left on the initial structure to be given. Any error in HSE06's gap passes into these energies. Stiff modes rule the phonons' mean energy, and far softer ones the atoms' motion, so a Huang–Rhys factor made from that energy couldn't be trusted. This isn't the light of a transition within V's own d or f shells, which wasn't calculated. The hole is taken from its band's edge, though by this method it first traps itself in this crystal, by 0.80 eV, which would lower the zero-phonon line by as much. In our tests in GaN, this method's emission peaks were 0.15 to 0.9 eV too low.", "At a charge of −2 at least one starting structure didn't settle, or rearranged the whole cell, and is left out. Where V has a partly filled d or f shell, its levels are less sure, since r²SCAN misplaces such a shell.", "O₂ is taken as no richer than at 1000 K and 1 bar, and all else is at 0 K. With the Fermi level less than 2.24 eV above the valence-band top, or less than 0.90 eV below the conduction-band bottom, its energy is below zero, so it would form until it had pushed the Fermi level back. No growth is in equilibrium with so unstable a crystal. Its own atoms' chemical potentials are on average 0.05 eV higher than those that are used, and one element's may be many times that, which would shift the formation energies, but not the levels.", "At a charge of −2, where it isn't stable, the last carriers may be the band's own, which only so small a cell holds near the defect. Only the nearest neighbours are listed, so longer bonds may be left out. In such a compound of Ti, HSE06's gap may be too wide as well as too narrow, and the levels' depths err with it. The edges' error also passes into the formation energies of charged states, and of those with a shallow or localised carrier.", "The remaining notes are on the crystal's structure and ground state.", "The crystal's relaxation moved far from the starting structure."]}, "run_times": {"this_property": ["Our DFT code, r²SCAN single point, 6 runs: from 6 s (18 atoms, 36 k-points) to 2.0 min (72 atoms, 1 k-point, spin-polarised, charged cell) on 4 vCPUs, summing to 6.7 min.", "Our DFT code, HSE06 single point with band energies (18 atoms, 30 k-points, bands at 3 k-points): 42 s on 16 vCPUs (AMD EPYC).", "Our DFT code, r²SCAN single point with band energies (18 atoms, 90 k-points, bands at 4 k-points): 39 s on 4 vCPUs (AMD EPYC 7R43).", "Our DFT code, r²SCAN DFPT Γ-point phonons, permittivity and Born charges with their ground state (18 atoms, 36 k-points, further k-points of its own for the field's response): 60 s on 16 vCPUs (Intel Xeon).", "pydefect, finite-size charge corrections, 29 runs: 1 to 3 s each on 4 vCPUs, summing to 64 s.", "Its runs, timed or not, include those on the perfect crystal, and any on an element, but not those behind its hull of competing phases."]}}